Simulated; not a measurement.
{"material": "amorphous C₃₇Si₃₂N₃₁ at 2.604 g/cm³", "nominal_atomic_percent": {"C": 37.0, "N": 31.0, "Si": 32.0}, "how_its_cells_were_made": "Learned potentials (NEPs) cooled 6 melts of about 100 atoms (starting temperature 3900 to 4600 K) at 8.6 to 10 K/ps, at the stated density. Of several coolings of each, the amorphous one of lowest energy was annealed by the learned potential PET-MAD. The amorphous ones were 6 from NEP89. VASP, in r²SCAN+rVV10 without spin, then relaxed each glass's atoms at 0 K. Springs hindered gas molecules from forming while it was hot. The density is an input. So fast a quench leaves far more dangling bonds than a real film has, and the composition may really crystallise or unmix.", "cell": "Number 5 of 6. One cell's values scatter about the glass's.", "atoms_in_the_cell": {"C": 36, "N": 30, "Si": 31}, "structure": {"method": "A learned potential's quench, last relaxed in r²SCAN+rVV10 by our DFT code.", "cubic_cell_side_angstrom": 10.319, "positions_angstrom": {"C": [[8.04, 2.44, 8.9], [5.08, 4.86, 7.62], [1.76, 4.22, 4.13], [3.6, 5.72, 5.49], [4.69, 8.12, 2.72], [3.87, 5.33, 4.16], [5.63, 5.06, 2.54], [3.77, 7.79, 1.75], [5.21, 7.41, 5.12], [4.29, 1.89, 9.37], [5.01, 3.94, 2.08], [8.13, 5.06, 4.25], [3.81, 3.5, 2.68], [1.14, 8.16, 6.8], [9.95, 9.32, 5.13], [5.21, 3.46, 0.72], [4.6, 6.49, 6.04], [0.73, 8.5, 3.15], [5.14, 7.17, 3.77], [9.38, 5.05, 4.84], [5.31, 4.04, 8.79], [2.84, 7.55, 0.84], [0.53, 8.3, 5.5], [6.86, 5.61, 2.04], [4.97, 5.8, 3.49], [9.31, 10.19, 4.45], [7.47, 0.93, 7.0], [7.92, 5.76, 2.92], [4.98, 6.21, 7.43], [0.86, 7.58, 4.32], [5.61, 4.41, 10.1], [4.5, 2.27, 0.38], [4.85, 2.75, 8.43], [1.63, 9.47, 2.85], [3.14, 4.29, 3.6], [7.81, 2.2, 7.54]], "N": [[7.16, 10.05, 9.72], [0.09, 2.39, 5.95], [9.78, 8.39, 2.53], [9.93, 2.47, 3.21], [8.1, 5.48, 9.53], [0.28, 6.93, 9.65], [2.92, 2.99, 6.38], [2.18, 0.08, 10.31], [7.93, 3.43, 6.71], [6.0, 7.53, 9.95], [9.77, 0.49, 1.46], [6.1, 10.09, 4.64], [8.29, 7.54, 0.69], [8.9, 8.39, 8.36], [3.59, 9.54, 5.52], [3.61, 8.69, 8.4], [7.54, 1.95, 1.4], [0.34, 5.97, 2.05], [1.97, 1.28, 4.48], [2.17, 0.57, 7.39], [10.1, 4.34, 8.1], [1.66, 2.63, 9.15], [5.64, 2.73, 5.43], [9.86, 3.34, 0.54], [7.74, 2.09, 4.42], [1.79, 2.04, 1.76], [7.07, 9.47, 2.11], [6.07, 8.86, 7.34], [4.15, 0.52, 2.85], [1.81, 4.82, 10.21]], "Si": [[1.3, 6.31, 0.61], [5.16, 7.81, 8.42], [4.6, 3.22, 6.69], [3.61, 1.86, 1.92], [0.42, 8.24, 8.45], [2.93, 10.21, 4.01], [1.76, 1.74, 6.16], [0.6, 5.69, 3.82], [1.24, 3.24, 0.38], [2.56, 1.2, 8.97], [8.9, 7.01, 9.49], [8.94, 3.94, 9.39], [2.64, 9.23, 6.96], [8.8, 9.8, 2.52], [6.63, 1.21, 5.39], [5.57, 9.79, 2.99], [7.03, 8.71, 0.49], [9.58, 3.89, 6.51], [9.15, 6.87, 2.05], [1.26, 2.54, 3.48], [7.51, 9.65, 8.01], [6.68, 5.91, 0.17], [7.16, 3.57, 5.13], [5.31, 9.08, 5.77], [7.48, 1.36, 10.18], [9.16, 2.19, 1.66], [2.43, 8.76, 9.69], [2.31, 4.57, 6.12], [1.19, 0.3, 1.42], [1.46, 4.29, 8.49], [9.37, 1.74, 4.65]]}}, "density": {"method": "It's an input.", "g_per_cm3": 2.6}, "pressure": {"method": "The static pressure at that density, in r²SCAN+rVV10 by our DFT code.", "known_error": "It was within 1.5 GPa of VASP's in 19 films. It depends on the quench, and isn't a prediction of a deposited film's stress.", "gpa": -2.4}, "thermal_conductivity": {"method": "Calculated by the harmonic theory of Allen and Feldman, in r²SCAN+rVV10 without spin, by our plane-wave PAW DFT code. That relaxed the cell's atoms again at its volume, to 0.003 eV/Å, and found its force constants by perturbation theory, at 500 eV and the k-point (¼, ¼, ¼). They were interpolated to 4×4×4 wavevectors, with the long-ranged forces of the Born charges. A mode's diffusivity sums its couplings to the others by the heat flux, and we gave that sum's delta function a Gaussian's standard deviation of 2 meV, which is four spacings of the lower half of the modes. The modes have Bose–Einstein statistics, and the structure is frozen at every temperature. Anharmonicity, the long free paths of sound waves, any electrons' heat and a film's interfaces are left out.", "known_error": "It failed its check, and can read far too low. For 17 films of silicon nitride, silicon and carbon at room temperature, it gave a median 0.7 of the measured value, and 0.4 to 1.0 for eight in ten. It told them apart no better than one constant does. Hydrogenated silicon came out at a third of the measured value, and a bulk diamond-like carbon at under a tenth. Three carbon films read 0.8 to 1.5 at room temperature, and 0.4 to 0.9 at 100 K.", "cautions": ["Some of these results are doubtful; see the notes after them."], "at_300_k_w_per_m_k": 1.27, "along_x_y_and_z_at_300_k_w_per_m_k": [1.05, 1.18, 1.58], "by_temperature_w_per_m_k": {"100 K": 0.466, "150 K": 0.758, "200 K": 0.984, "250 K": 1.15, "300 K": 1.27, "400 K": 1.43, "500 K": 1.53, "600 K": 1.58}, "notes_on_the_results": {"cautions": ["In this cell, halving or doubling the Gaussian changes the value at 100 K by 20%."]}}, "dielectric_response": {"method": "Perturbation theory in r²SCAN+rVV10 by our DFT code, on a shifted 2×2×2 mesh, with the ions' part from the harmonic modes at Γ. One soft mode can dominate that part in a cell.", "known_error": "These weren't checked against measurements, and defect levels in a quenched cell's gap can inflate them. In 16 cells the electronic constant was a median 7% above that of a method in VASP, and the static one 11%.", "electronic_dielectric_constant": 6.33, "static_dielectric_constant": 10.1, "mean_born_charges_e": {"C": -0.61, "N": -2.65, "Si": 3.27}}, "run_times": ["r²SCAN+rVV10 relaxation, perturbation theory with a field and Allen–Feldman sums in our DFT code (97 atoms): 621 s on 16 vCPUs (AMD EPYC)."]}